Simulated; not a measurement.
{"formula": "Sr2MnGaO5", "space_group": "Ima2", "property": "orbital make-up of the electronic states", "method": {"name": "r²SCAN+U (U = 1.7 eV on Mn), with Löwdin's projections of the states", "program": "our DFT code", "known_error": "In our tests on eleven compounds of Cr to Ni, VASP's U, which acts on other orbitals than our DFT code's, gave the d states 1 to 9 points more of the valence edge, in one made the lowest empty state another band's, and moved the d states' centre up by up to 0.4 eV and the anion's p down by up to 0.6 in the five where those were compared, while another choice of orbitals often changes a share by 10 to 60% of itself."}, "notes": ["Our DFT code projects the states on free atoms' orbitals, made orthogonal by Löwdin's method, and our own script averages over energy, so counts and shares are approximate.", "A shell's centre is the mean energy of the middle 80% of its filled states, over all its element's atoms, and its marks are the means around their 10% and 90% points. Its count includes its share of the bonds, so a formally empty shell has one too.", "What a shell has below the lowest energy that is counted, as in the 2s bands of N, O and F, is left out, so its count can be short.", "Energies are from the valence-band top, and states are counted down to −12 eV, or −17 for Ga 4s. A shell may have gaps between its marks, so its centre is a mean and needn't be a level. Weight in a distant band can pull a mark far out, and the centre too.", "The U lowers the filled states of the shell that it acts on and raises the empty ones, so these figures depend on its size.", "The shares of the highest filled and the lowest empty state are means over any states that are degenerate with them. Those within 0.3 eV can differ, since a flatter band nearby can outweigh that state.", "The rest of the states lies in shells that aren't named, such as most elements' outer s, or in no orbital, as between the atoms. Most metals' empty p shells aren't projected on, so their neighbours' counts and shares take in part of that weight.", "The empty d shell of Sr is projected on for the shares, and not for the counts.", "The d shell of Sr is wide enough to take in part of the neighbours' states, so its weight in the filled states can be too high.", "The remaining notes are on the crystal's structure and ground state.", "In our tests on oxides, the gap in r²SCAN with a U missed measured ones by 0.5 eV on average, and was about as often too wide as too narrow.", "r²SCAN+U can choose the wrong magnetic order, or give one to a crystal that really has none."], "caution": "The crystal's structure or ground state is in some doubt; see the notes after the results.", "values": {"filled_shells": {"Mn 3d": {"electrons_per_atom": 4.9, "centre_eV": -3.37, "lower_mark_eV": -5.1, "upper_mark_eV": -0.6}, "Ga 4s": {"electrons_per_atom": 0.5, "centre_eV": -5.32, "lower_mark_eV": -7.0, "upper_mark_eV": -3.4}, "Ga 4p": {"electrons_per_atom": 0.8, "centre_eV": -2.94, "lower_mark_eV": -4.2, "upper_mark_eV": -1.5}, "O 2p": {"electrons_per_atom": 5.2, "centre_eV": -2.03, "lower_mark_eV": -4.6, "upper_mark_eV": -0.6}}, "shares_within_0.3_eV_of_the_valence_band_top_percent": {"O 2p": 63, "Mn 3d": 29, "Ga 4p": 2, "Sr 4d": 1, "Ga 4s": 1, "the rest": 4}, "shares_within_0.3_eV_of_the_conduction_band_bottom_percent": {"Mn 3d": 77, "O 2p": 15, "Sr 4d": 1, "the rest": 8}, "shares_of_the_highest_filled_state_percent": {"O 2p": 64, "Mn 3d": 29, "Ga 4p": 1, "Sr 4d": 1, "the rest": 5}, "shares_of_the_lowest_empty_state_percent": {"Mn 3d": 82, "O 2p": 10, "Sr 4d": 1, "the rest": 8}}, "structure": {"cell": {"a": 16.33, "b": 5.498, "c": 5.355}, "sites": [["Sr", "8c", 0.1122, 0.0134, 0], ["Mn", "4a", 0, 0, 0.5027], ["Ga", "4b", 0.25, 0.5695, 0.9601], ["O", "4b", 0.25, 0.6223, 0.6119], ["O", "8c", 0.0049, 0.7484, 0.7517], ["O", "8c", 0.1457, 0.0423, 0.5196]], "relaxed_in": "r²SCAN+U (U = 1.7 eV on Mn)", "starting_structure": "a measured one from the Crystallography Open Database"}, "ground_state": {"method": "r²SCAN+U", "program": "our DFT code", "energy_above_hull_meV_per_atom": 0, "magnetic_order": "antiferromagnetic"}, "notes_on_the_results": {"notes": ["The remaining notes are on the crystal's structure and ground state.", "Against the structure on which the magnetic orders were first compared, the lowest one's relaxation strains the crystal by up to 2.2% and shifts atoms by up to 0.06 Å.", "The electrons with a U may settle in several states, and this is the lowest that a search found in this cell."]}, "run_times": {"this_property": ["Our DFT code, r²SCAN+U single point with density of states, 2 runs (18 atoms, 5×5×5 k-mesh, 11×11×11 k-mesh for the density of states, spin-polarised): 2.9 to 5.0 min each on 16 vCPUs.", "Of these, the runs added for the analysis of the shells used 79 vCPU-minutes.", "Of these, the runs added for the analysis of the band edges used 47 vCPU-minutes."]}}